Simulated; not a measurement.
{"formula": "ZnNi4O5", "space_group": "Immm", "property": "Raman spectrum", "method": {"name": "harmonic modes at Γ, from force constants by displacements in r²SCAN+U, and Raman tensors by perturbation theory in PBEsol, with Placzek's formula for a powder's areas at 532 nm and 300 K, off resonance", "program": "The DFT code, with our own scripts for the modes, their symmetries and their areas", "known_error": "In our tests on 11 magnets with a gap, ten of them with a U, half of 62 measured Raman lines were met within 1.2%, and nine in ten within 3.8%."}, "notes": ["Strongest means of largest area. Widths aren't calculated, and a narrow line may stand taller.", "At third order the DFT code takes a magnet only in a GGA without a U, whose gap is usually far too narrow, and the response may then be several times too large. So the lines' areas, the permittivity and any longitudinal frequency are unsettled, and nothing that rests on them counts as a value.", "Only a few kinds of bond are examined in naming a mode's motion, so it may also stretch others.", "The magnetic order has less symmetry than the atoms, and the modes are averaged over its domains, so any splitting that it causes is left out.", "Scattering by magnons is left out.", "The remaining notes are on the crystal's structure and ground state.", "In our tests on oxides of divalent Mn or Ni, the gap in r²SCAN with a U was mostly too narrow, by up to 1.8 eV.", "r²SCAN+U can choose the wrong magnetic order, or give one to a crystal that really has none."], "caution": "Some of these results are doubtful; see the notes after them.", "values": {"lines_allowed_by_symmetry": 12, "strongest_line_cm-1": null, "strongest_line_percent_of_area": null, "strongest_line_efficiency_1e-9_per_cm_per_sr": null, "total_efficiency_1e-9_per_cm_per_sr": null, "lines": [{"frequency_cm-1": 162, "symmetry": "B3g", "area_percent_of_strongest": null, "kinetic_energy_and_motion": "Ni 85%, O 15%"}, {"frequency_cm-1": 168, "symmetry": "B2g", "area_percent_of_strongest": null, "kinetic_energy_and_motion": "Ni 87%"}, {"frequency_cm-1": 192, "symmetry": "B2g", "area_percent_of_strongest": null, "kinetic_energy_and_motion": "Ni 91%"}, {"frequency_cm-1": 227, "symmetry": "Ag", "area_percent_of_strongest": null, "kinetic_energy_and_motion": "Ni 95%"}, {"frequency_cm-1": 253, "symmetry": "Ag", "area_percent_of_strongest": null, "kinetic_energy_and_motion": "Ni 91%"}, {"frequency_cm-1": 257, "symmetry": "B3g", "area_percent_of_strongest": null, "kinetic_energy_and_motion": "Ni 97%"}, {"frequency_cm-1": 329, "symmetry": "B2g", "area_percent_of_strongest": null, "kinetic_energy_and_motion": "O 87%"}, {"frequency_cm-1": 390, "symmetry": "B3g", "area_percent_of_strongest": null, "kinetic_energy_and_motion": "O 85%, Ni 15%; stretches Ni–O"}, {"frequency_cm-1": 402, "symmetry": "B2g", "area_percent_of_strongest": null, "kinetic_energy_and_motion": "O 92%; stretches Ni–O"}, {"frequency_cm-1": 455, "symmetry": "Ag", "area_percent_of_strongest": null, "kinetic_energy_and_motion": "O 95%; stretches Ni–O"}, {"frequency_cm-1": 457, "symmetry": "B3g", "area_percent_of_strongest": null, "kinetic_energy_and_motion": "O 97%; stretches Ni–O"}, {"frequency_cm-1": 538, "symmetry": "Ag", "area_percent_of_strongest": null, "kinetic_energy_and_motion": "O 91%; stretches Ni–O"}], "optical_modes_by_where_symmetry_allows_them": {"Raman": "4Ag + 4B2g + 4B3g", "infrared": "5B1u + 5B2u + 5B3u"}, "mean_electronic_permittivity_in_PBEsol": null}, "structure": {"cell": {"a": 2.974, "b": 4.195, "c": 14.848}, "sites": [["Zn", "2a", 0, 0, 0], ["Ni", "4i", 0, 0, 0.2008], ["Ni", "4i", 0, 0, 0.3994], ["O", "2d", 0.5, 0, 0.5], ["O", "4j", 0.5, 0, 0.102], ["O", "4j", 0.5, 0, 0.3003]], "relaxed_in": "r²SCAN+U (U = 2.4 eV on Ni)", "starting_structure": "a calculated one from the Materials Project"}, "ground_state": {"method": "r²SCAN+U", "program": "dft", "energy_above_hull_meV_per_atom": 24, "magnetic_order": "antiferromagnetic"}, "notes_on_the_results": {"notes": ["By the unsettled areas, the line of largest area, at 402 cm⁻¹ and of symmetry B2g, has an efficiency of 1667 × 10⁻⁹ per cm and steradian, and 25% of the area of all the lines. Together, they have 6549 × 10⁻⁹ per cm and steradian.", "The line at 455 cm⁻¹ is 75% as strong as the strongest, so the calculation's error could make them change places.", "In the vibration at 402 cm⁻¹, with the largest move of an atom taken as 0.1 Å, the first-order changes of length include −0.08 to +0.08 Å for Ni–O (2.09 to 2.11 Å long) and −0.03 to +0.03 Å for Zn–O (2.10 to 2.12 Å long, and changing most at 2.12).", "For the three strongest lines by the unsettled areas, the sites with at least 15% of the kinetic energy are: O3 (80%) in the B2g line at 402 cm⁻¹; O3 (66%) and O2 (29%) in the Ag line at 455 cm⁻¹; O3 (69%) and O2 (28%) in the B3g line at 457 cm⁻¹. An element's sites are numbered in the structure's order.", "With a least direct gap of only 0.80 eV in PBEsol, the Raman strengths are rough, and in our test a gap of 1.2 eV gave ZnO the wrong strongest line. They grow fast as a gap narrows, so any error in the gap shows in them, and a laser of 2.33 eV that is near the real gap, or above it, gives other strengths, by resonance.", "A separate calculation of its harmonic spectrum, by frozen waves, found no imaginary mode at its own wavevectors."]}, "run_times": {"this_property": ["r²SCAN+U finite-difference Γ-point phonons with their ground state (20 atoms, 96 k-points, spin-polarised): 9.7 min on 16 vCPUs (AMD EPYC).", "PBEsol single point, 2 runs (20 atoms, 60 k-points, spin-polarised): 21 to 29 s each on 4 vCPUs (Intel Xeon).", "PBEsol single point (20 atoms, 225 k-points, spin-polarised): 23 s on 16 vCPUs (Intel Xeon).", "PBEsol DFPT Raman tensors and χ⁽²⁾ with their ground state (20 atoms, 60 k-points, 336-point k-mesh for the field's response in a reduced basis, spin-polarised): 1.8 h on 32 vCPUs (Intel Xeon).", "PBEsol single point with band energies, 2 runs (20 atoms, 225 k-points, spin-polarised): 18 s (bands at 13 k-points) and 51 s (bands at 205 k-points) on 16 vCPUs (Intel Xeon).", "Together these used 62 vCPU-hours."]}}